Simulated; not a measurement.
{"formula": "Ag2CdSBr2", "space_group": "Cmc2_1", "property": "effective masses", "method": {"name": "r²SCAN+rVV10 without spin–orbit coupling or phonons, as the bare bands' conductivity masses, averaged over each edge's carriers at 300 K", "program": "The DFT code and BoltzTraP2 26.3.1", "known_error": "In our tests against HSE06 with spin–orbit coupling, r²SCAN's mean masses were 8% off for the electrons of 12 semiconductors and 13% off for the holes of nine, which were mostly too light."}, "notes": ["A carrier's mass is the harmonic mean over directions.", "The distance to the next band is the least at one k-point, among the states within 0.1 eV of the edge.", "Coordinates of k are in the reciprocal axes of the conventional cell.", "The remaining notes are on the crystal's structure and ground state.", "r²SCAN+rVV10 puts Cu's and Ag's filled d levels too high, so such a compound's gap is typically 1 to 2 eV too narrow, and can close."], "caution": "The crystal's structure or ground state is in some doubt; see the notes after the results.", "structure": {"cell": {"a": 14.061, "b": 6.738, "c": 6.448}, "sites": [["Ag", "8b", 0.1561, 0.0923, 0], ["Cd", "4a", 0, 0.4419, 0.3865], ["S", "4a", 0, 0.2391, 0.0737], ["Br", "8b", 0.1652, 0.2993, 0.5925]], "relaxed_in": "r²SCAN+rVV10", "starting_structure": "a calculated one, made by putting other elements into a structure from the Materials Project or the Crystallography Open Database and relaxing it with the learned potential PET-OMat"}, "values": {"electron_mass_mₑ": 0.23, "electron_masses_by_direction_mₑ": {"along b": 0.2, "along a": 0.22, "along c": 0.26}, "electron_density_of_states_mass_mₑ": 0.22, "effective_density_of_conduction_states_at_300_K_per_cm3": 2.6e+18, "conduction_bottom_at": "Γ", "distance_to_the_next_conduction_band_eV": 1.65, "hole_mass_mₑ": 1.4, "hole_masses_by_direction_mₑ": {"along a": 0.64, "along b": 3.1, "along c": 4.0}, "hole_density_of_states_mass_mₑ": 4.0, "effective_density_of_valence_states_at_300_K_per_cm3": 2e+20, "valence_top_at": "near k = (0.24, 0, 0)", "distance_to_the_next_valence_band_eV": 0.14}, "ground_state": {"method": "r²SCAN+rVV10", "program": "dft", "energy_above_hull_meV_per_atom": 82, "magnetic_order": "none"}, "notes_on_the_results": {"notes": ["The remaining notes are on the crystal's structure and ground state.", "The crystal's relaxation moved far from the starting structure."]}, "run_times": {"this_property": ["r²SCAN+rVV10 single point with band energies, 6 runs (12 atoms, 36 k-points): from 12 s (bands at 42 k-points) to 26 s (bands at 254 k-points) on 16 vCPUs, summing to 1.8 min.", "r²SCAN+rVV10 single point with band energies (12 atoms, 36 k-points, bands at 1 k-point): 17 s on 4 vCPUs (Intel Xeon).", "BoltzTraP2, band interpolation and Boltzmann transport (12 atoms, 5 bands, 608 irreducible k-points): 14 s on 4 vCPUs (AMD EPYC).", "Together these used 31 vCPU-minutes."]}}